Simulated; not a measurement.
{"formula": "Zn3(PO4)2", "space_group": "P2_1/c", "property": "lattice thermal conductivity", "of": {"temperature_K": 300}, "method": {"name": "the phonons' Boltzmann equation with three-phonon, four-phonon and isotope scattering, and wave-like tunnelling between branches, on forces from r²SCAN", "program": "The DFT code, phono3py 4.13 and FourPhonon 1.3, with our own scripts for the force constants", "known_error": "In our test of r²SCAN near 300 K on 7 crystals with such strongly damped phonons, it was typically a factor of 1.4 from the measured value, and mostly too low."}, "notes": ["The crystal is taken as perfectly ordered, and any mixing of its elements on one kind of site, as in a solid solution, would usually lower the conductivity, and greatly if their masses differ widely.", "The conductivity is a mean over directions, for the perfect lattice as it is at 0 K, whether or not that survives to this temperature.", "The force constants were fitted to the forces in 70 randomly displaced supercells, with Born charges found by perturbation theory with r²SCAN.", "The strongest bonds set the cubic forces' share, which says little of a loosely held atom.", "The carriers' medians are weighted by the heat that each mode carries, and that of the free path needn't be the product of the other two. These medians follow whichever modes still carry the heat, so more scattering can raise them.", "Branches are counted from the lowest at each wavevector.", "The phonons' mesh has 225 wavevectors, and a listed mode's share of the heat is that of all its equivalent wavevectors together. The modes nearest Γ also stand for the longer waves that the mesh misses, so their shares, and those of the lowest frequencies, depend on the mesh. The four-phonon rates are sampled at random, so the lifetime and share of a mode that is scattered mostly that way can be far off.", "Tunnelling between branches is in the conductivity, and is left out of the shares of the heat and of the medians.", "The grains' walls are taken to scatter every phonon. The values by axis within one grain have the bulk crystal's tunnelling.", "An element's sites are numbered in the order in which the structure lists them.", "Wavevectors q are in the reciprocal axes of the conventional cell.", "The remaining notes are on the crystal's structure and ground state.", "The gap in r²SCAN is typically 20 to 30% too narrow, by our tests."], "caution": "Some of these results are doubtful; see the notes after them.", "structure": {"cell": {"a": 5.042, "b": 8.426, "c": 8.656, "beta": 119.97}, "sites": [["Zn", "2a", 0, 0, 0], ["Zn", "4e", 0.0419, 0.1386, 0.6187], ["P", "4e", 0.3367, 0.6912, 0.3046], ["O", "4e", 0.184, 0.6425, 0.7487], ["O", "4e", 0.1923, 0.5794, 0.1411], ["O", "4e", 0.2753, 0.6315, 0.4503], ["O", "4e", 0.3167, 0.1976, 0.1261]], "relaxed_in": "r²SCAN", "starting_structure": "a calculated one from the Materials Project"}, "values": {"conductivity_W_per_m_K": 1.3, "conductivity_by_axis_W_per_m_K": {"a": 1.6, "b": 0.96, "c": 1.6}, "principal_conductivities_W_per_m_K": [0.96, 1.4, 1.7], "isotopically_pure_conductivity_W_per_m_K": 1.3, "conductivity_in_100_nm_grains_W_per_m_K": 1.2, "conductivity_by_axis_within_one_100_nm_grain_W_per_m_K": {"a": 1.5, "b": 0.91, "c": 1.4}, "frequency_below_which_heat_is_carried_in_100_nm_grains_cm-1": {"50%": 61, "90%": 226}, "percent_of_heat_by_the_lowest_three_branches_in_100_nm_grains": 59, "lattice_thermal_diffusivity_mm2_per_s": 0.58, "isochoric_heat_capacity_MJ_per_m3_K": 2.31, "heat_carriers": {"median_free_path_nm": 5.3, "median_speed_km_per_s": 2.3, "median_lifetime_ps": 2.1, "percent_of_heat_capacity_that_carries_half_the_heat": 1.3}, "frequency_below_which_heat_is_carried_cm-1": {"50%": 55, "90%": 217}, "percent_of_heat_by_frequency_cm-1": {"0 to 50": 39, "50 to 100": 33, "100 to 150": 11, "150 to 200": 6, "200 to 250": 4, "250 to 300": 2, "300 to 350": 1, "over 350": 4}, "percent_of_heat_by_branch": {"1": 27, "2": 20, "3": 16, "4": 3, "5": 2, "6": 1, "7 to 78": 31}, "modes_that_carry_the_most_heat": [{"branch": 3, "at": "q = (0, 0, 1/5)", "equivalent_wavevectors": 2, "frequency_cm-1": 44, "speed_km_per_s": 4.7, "lifetime_ps": 8.0, "percent_of_heat": 4.2}, {"branch": 1, "at": "q = (1/9, 0, 0)", "equivalent_wavevectors": 2, "frequency_cm-1": 22, "speed_km_per_s": 2.3, "lifetime_ps": 27, "percent_of_heat": 3.3}, {"branch": 3, "at": "q = (1/9, 0, −1/5)", "equivalent_wavevectors": 2, "frequency_cm-1": 55, "speed_km_per_s": 5.7, "lifetime_ps": 3.6, "percent_of_heat": 2.8}, {"branch": 3, "at": "q = (1/9, 0, 0)", "equivalent_wavevectors": 2, "frequency_cm-1": 51, "speed_km_per_s": 5.7, "lifetime_ps": 3.6, "percent_of_heat": 2.7}, {"branch": 1, "at": "q = (0, 0, 1/5)", "equivalent_wavevectors": 2, "frequency_cm-1": 22, "speed_km_per_s": 2.6, "lifetime_ps": 16, "percent_of_heat": 2.6}, {"branch": 2, "at": "q = (0, 1/5, 1/5)", "equivalent_wavevectors": 4, "frequency_cm-1": 31, "speed_km_per_s": 2.4, "lifetime_ps": 8.3, "percent_of_heat": 1.9}, {"branch": 1, "at": "q = (0, 1/5, 0)", "equivalent_wavevectors": 2, "frequency_cm-1": 21, "speed_km_per_s": 2.6, "lifetime_ps": 11, "percent_of_heat": 1.8}, {"branch": 2, "at": "q = (1/9, 0, −1/5)", "equivalent_wavevectors": 2, "frequency_cm-1": 24, "speed_km_per_s": 2.3, "lifetime_ps": 14, "percent_of_heat": 1.7}], "heat_capacity_weighted_anharmonic_linewidth_percent_of_frequency": 5.2, "cubic_forces_at_classical_thermal_displacements_percent_of_harmonic": 13, "four_phonon_percent_of_heat_carrying_phonons_scattering": 20, "tunnelling_percent_of_conductivity": 33}, "ground_state": {"method": "r²SCAN", "program": "dft", "energy_above_hull_meV_per_atom": 0, "magnetic_order": "none"}, "notes_on_the_results": {"notes": ["The direction of the lowest principal value lies along b.", "The conductivity would be 19% higher without four-phonon scattering, and unchanged in the relaxation-time approximation.", "Our own correction for the longest sound waves, which phono3py's mesh samples poorly, gives 10% of the conductivity.", "Tunnelling isn't calculated again for the mean values without four-phonon scattering, with one isotope of each element and in grains, but is held at 0.43 W/(m K).", "By the fitted force constants, the lowest optical mode at Γ is 68 cm⁻¹, with 52% of its kinetic energy on O (29% on O3 and 18% on O4), 36% on Zn (20% on Zn1 and 16% on Zn2) and 12% on P; and the lowest mode of the waves that double the cell, at q = (1/2, 0, 0), is 37 cm⁻¹, moving the atoms mostly along c, with 51% of its kinetic energy on Zn (43% on Zn2), 36% on O (14% on O2 and 14% on O3) and 13% on P. Under 40 cm⁻¹ the fit can be off by tens of cm⁻¹, and can hide a weak instability.", "At 300 K its phonons are strongly damped. Heat then also shifts their frequencies, which is left out, and can change the value by a third or more.", "A separate calculation of its harmonic spectrum, by frozen waves, found no imaginary mode at its own wavevectors."]}, "run_times": {"this_property": ["Drawing of randomly displaced supercells: 3 s on 4 vCPUs (Intel Xeon).", "r²SCAN single point, 74 runs: from 9 s (78 atoms, 4 k-points) to 32 s (130 atoms, 6 k-points) on 16 vCPUs (AMD EPYC), summing to 20 min.", "r²SCAN DFPT permittivity and Born charges with their ground state (26 atoms, 36 k-points, further k-points of its own for the field's response): 23 s on 16 vCPUs (AMD EPYC).", "phono3py and FourPhonon, phonon Boltzmann transport with three-phonon scattering and randomly sampled four-phonon processes, after a fit of force constants to given forces (26 atoms, 225 three-phonon q-points): 9.4 min on 16 vCPUs (AMD EPYC).", "Together these used 7.8 vCPU-hours."]}}